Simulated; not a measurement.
{"formula": "MgV3I8", "space_group": "C2/m", "property": "band gap", "method": {"name": "HSE06, without phonons or spin–orbit coupling, but for the values that name the coupling", "program": "dft", "known_error": "In our tests on 44 magnetic insulators of 3d metals, HSE06 missed the measured gap, mostly an edge of absorption, by 0.7 eV on average, and was usually too wide."}, "notes": ["Whether the gap is direct is judged in the zone of the magnetic cell, which is twice as large as the crystal's primitive cell and folds its bands.", "Excitations within a partly filled d shell can absorb light far below this gap.", "That is with the moments along c, and is only an estimate, since a magnet's band edges may be other states in the two methods.", "The remaining notes are on the crystal's structure and ground state.", "r²SCAN+U+rVV10 can choose the wrong magnetic order, or give one to a crystal that really has none."], "caution": "The crystal's structure or ground state is in some doubt; see the notes after the results.", "values": {"band_gap_eV": 3.7, "gap_type": "indirect", "least_direct_gap_eV": 3.82, "band_gap_with_spin_orbit_eV": 3.67, "sizes_of_the_largest_moments_within_atomic_spheres_μB": {"V": 2.7}}, "structure": {"cell": {"a": 14.176, "b": 8.215, "c": 8.294, "beta": 124.73}, "sites": [["Mg", "2a", 0, 0, 0], ["V", "2b", 0, 0.5, 0], ["V", "4e", 0.25, 0.25, 0], ["I", "4i", 0.2489, 0, 0.2398], ["I", "4i", 0.2538, 0, 0.7624], ["I", "8j", 0.004, 0.2531, 0.7595]], "relaxed_in": "r²SCAN+U+rVV10 (U = 1 eV on V)", "starting_structure": "a guess, made by putting other elements into another crystal's structure, and relaxing or resizing it with learned potentials"}, "ground_state": {"method": "r²SCAN+U+rVV10", "program": "dft", "energy_above_hull_meV_per_atom": 0, "band_gap_eV": 2.84, "band_gap_with_spin_orbit_eV": 2.81, "magnetic_order": "antiferromagnetic", "kind_of_order_is_decided_in_this_method": false}, "notes_on_the_results": {"notes": ["The gap with spin–orbit coupling is HSE06's, less the 0.03 eV that the coupling takes from the gap in r²SCAN+U+rVV10 on this structure.", "The remaining notes are on the crystal's structure and ground state.", "The crystal's structure is within 0.1 Å of space group R-3m.", "In its magnetic order, a distortion shifts atoms by up to 0.02 Å, which is averaged out in the structure that is given."]}, "run_times": {"this_property": ["HSE06 single point with band energies (24 atoms, 15 k-points, bands at 7 k-points, spin-polarised): 4.9 min on 32 vCPUs (Intel Xeon)."]}}